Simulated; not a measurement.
{"formula": "Ba2DySbO6", "space_group": "Fm-3m", "property": "point defect", "of": {"defect": "W on Sb's site"}, "method": {"name": "HSE06 supercell at one k-point, with the atoms held where r²SCAN left them after a search in PBEsol, and corrected for its size", "program": "VASP 6.6.1, with our DFT code for the band gap and the permittivities, and pydefect 0.10.1 for the correction"}, "notes": ["Each charge's spin was chosen at a k-point that splits degenerate levels, and in PBEsol unless another came close there, so a higher one may be the true one. Only the nearest neighbours are listed, so longer bonds may be left out.", "Spin–orbit coupling is left out, though it is strong in the 5d shell of W, so any level or spin that involves that shell is less sure.", "The remaining notes are on the crystal's structure and ground state.", "Dy is calculated as trivalent, with its 4f electrons held in the core, so their moment and levels are left out. Its PAW file is pslibrary's, regenerated with an added f projector that was set by agreement with VASP.", "The gap in r²SCAN is usually too narrow, but the 4f levels that are left out, above all Pr's and Tb's, can really lie inside a wide gap, and make the real one narrower still.", "The ground state's values with spin–orbit coupling are our DFT code's without it, plus the changes that VASP finds in r²SCAN, since our DFT code can't add it with our PAW files that hold 4f electrons in the core."], "caution": "Some of these results are doubtful; see the notes after them.", "values": {"host_band_gap_eV": 5.64, "stable_charges": null, "transition_levels": [{"charges": "+1/0", "above_valence_band_eV": 3.74, "below_conduction_band_eV": 1.9}, {"charges": "0/-1", "above_valence_band_eV": 4.33, "below_conduction_band_eV": 1.3}, {"charges": "-1/-2", "above_valence_band_eV": 4.88, "below_conduction_band_eV": 0.76}, {"charges": "-2/-3", "above_valence_band_eV": null, "below_conduction_band_eV": null}]}, "structure": {"cell": {"a": 8.434}, "sites": [["Ba", "8c", 0.25, 0.25, 0.25], ["Dy", "4a", 0, 0, 0], ["Sb", "4b", 0.5, 0.5, 0.5], ["O", "24e", 0.2639, 0, 0]], "relaxed_in": "r²SCAN", "starting_structure": "a measured one from the Crystallography Open Database"}, "ground_state": {"method": "r²SCAN", "program": "our DFT code", "energy_above_hull_meV_per_atom": 0, "magnetic_order_without_4f_moments": "none"}, "notes_on_the_results": {"notes": ["Charges from +1 to −3 were calculated, in a supercell of 60 atoms whose images lie 10.3 Å apart. There, at one mean-value k-point, away from Γ, VASP relaxed 21 defect structures with PBEsol, and then, with r²SCAN, the best at each charge that the defect held. A relaxation stops, often at its first step in the second functional, once it is predicted to gain under 4 meV more in the first or 8 meV in the second, and that gain is counted. One that runs out of steps may have up to 50 meV left. The size correction (after Kumagai and Oba) uses a static permittivity of 22.", "VASP then ran HSE06 on five of the defect's structures and on the perfect cell, with the atoms held. Those are the states that were stable in r²SCAN or might become so, with any other spin that lay lowest in PBEsol but that neither of the two could hold, and the hybrid hasn't tested any other charge. The valence-band top is the perfect cell's highest level, moved by r²SCAN's step from its k-point to the true top, and the gap of 5.6 eV is HSE06's by our DFT code. These values leave out spin–orbit coupling, which hardly changes the ground state's gap. The 4f electrons of Dy are held in the core, so any band edge, level or trapping that they would bring is left out.", "The study in r²SCAN has these doubts. At a charge of −3, but for the move of the conduction-band bottom to HSE06's, electrons are bound hardly more deeply than in the perfect crystal, if at all, and may lie on the host. So that charge isn't counted. Whether a charge more negative than −1 is stable isn't known, since that turns on an energy that this method can't give. The hybrid ran only on its structures, so a level beside a charge of −3 isn't settled here either.", "As the Fermi level rises through the gap, the defect's charge seems to go from +1 to 0, then −1, then −2, then −3. (+1/0) lies 3.74 eV above the valence-band top and 1.90 eV below the conduction-band bottom. (0/−1) lies 4.33 eV above the valence-band top and 1.30 eV below the conduction-band bottom. (−1/−2) lies 4.88 eV above the valence-band top and 0.76 eV below the conduction-band bottom. (−2/−3) isn't settled, and came out 4.93 eV above the valence-band top and 0.71 eV below the conduction-band bottom.", "Counting from the valence-band top, the study from r²SCAN's energies, in the same gap, has (+1/0) at 3.97 eV; (0/−1) at 4.50 eV; (−1/−3) at 4.99 eV. Not all of that study's levels are settled.", "At a charge of +1, it has 6 O at 1.94 Å, where Sb had 6 O at 1.99 Å. At a charge of 0, with one unpaired electron and 83% of the atoms' spin on one W, it has 6 O at 1.94 to 2.01 Å, where Sb had 6 O at 1.99 Å. At a charge of −1, with two unpaired electrons and 88% of the atoms' spin on one W, it has 6 O at 2.02 to 2.07 Å, where Sb had 6 O at 1.99 Å. At a charge of −2, with three unpaired electrons and 88% of the atoms' spin on one W, it has 6 O at 2.09 Å, where Sb had 6 O at 1.99 Å. At a charge of −3, with two unpaired electrons and 88% of the atoms' spin on one W, it has 6 O at 2.01 to 2.09 Å, where Sb had 6 O at 1.99 Å.", "At a charge of −3 at least one starting structure didn't settle, or rearranged the whole cell, and is left out. Where W has a partly filled d or f shell, its levels are less sure, since its structures and spins come from semilocal functionals, and a hybrid too can misplace such a shell.", "In the study in r²SCAN, the last electron at a charge of −2 is bound hardly more deeply, if at all, than one that traps itself in the perfect crystal, which gains 0.63 eV with its self-interaction avoided. So it may belong or pass to the host, and that charge may not be stable. HSE06 often makes so wide a gap too narrow, by a few tenths of an eV or, in the widest, by over 2 eV, so levels may lie further from one edge or both than is given, and one just inside the true gap may be missed."], "on_the_method": {"known_error": "Twenty donors' levels were 0.13 eV from measured ones on average, but the eight deeper than 0.1 eV were 0.3 off and the worst 1.2."}}, "run_times": {"this_property": ["Our DFT code, r²SCAN single point (10 atoms, 4×4×4 k-mesh): 7 s on 4 vCPUs (Intel Xeon Platinum 8488C).", "Our DFT code, HSE06 single point with band energies (10 atoms, 4×4×4 k-mesh, bands at 1 k-point): 17 s on 16 vCPUs (Intel Xeon).", "Our DFT code, r²SCAN single point with band energies (10 atoms, 5×5×5 k-mesh, bands at 4 k-points): 6 s on 4 vCPUs (Intel Xeon).", "Our DFT code, r²SCAN DFPT Γ-point phonons, permittivity and Born charges with their ground state (10 atoms, 4×4×4 k-mesh, 4×4×4 k-mesh for the field's response in a reduced basis, 8×8×8 k-mesh for the sum of the electric susceptibility): 5.1 min on 4 vCPUs (Intel Xeon 6975P-C).", "pydefect, finite-size charge corrections, 28 runs: 2 to 3 s each on 4 vCPUs, summing to 67 s.", "Its runs, timed or not, include those on the perfect crystal, and the semilocal search for the defect's structures."]}}